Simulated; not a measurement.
{"formula": "Cs2Au3H6", "space_group": "C2/m", "property": "electric field gradients and quadrupole couplings", "method": {"name": "r²SCAN", "program": "dft", "known_error": "These runs use's own PAW data, which differ from the ground state's."}, "notes": ["The gradients are for atoms at rest. Vzz is the tensor's principal value of largest size. A coupling is the size of eQVzz/h, for the isotope's tabulated quadrupole moment Q (Stone, IAEA, INDC(NDS)-0833, 2021). A site's number counts its element's sites in the structure's order.", "Spin–orbit coupling is left out, which can move the gradients at and beside Au. In our tests it moved some heavy elements' by next to nothing, and Bi's in Bi₂Se₃ by over half.", "Our tests had no ²H."], "caution": "Some of these results are doubtful; see the notes after them.", "values": {"sites": {"Cs": {"Vzz_1e21_V_per_m2": -4.05, "asymmetry": 0.44, "isotope": "133Cs", "quadrupole_coupling_size_MHz": 0.336, "highest_NQR_line_MHz": 0.071}, "Au1": {"Vzz_1e21_V_per_m2": -58.6, "asymmetry": 0.46, "Vzz_axis": "towards a neighbouring H", "isotope": "197Au", "quadrupole_coupling_size_MHz": 775, "highest_NQR_line_MHz": 401}, "Au2": {"Vzz_1e21_V_per_m2": -66.4, "asymmetry": 0.47, "Vzz_axis": "towards a neighbouring H", "isotope": "197Au", "quadrupole_coupling_size_MHz": 878, "highest_NQR_line_MHz": 455}, "H1": {"Vzz_1e21_V_per_m2": 2.97, "asymmetry": 0.0, "isotope": "2H", "quadrupole_coupling_size_MHz": 0.206, "highest_NQR_line_MHz": 0.154}, "H2": {"Vzz_1e21_V_per_m2": 1.21, "asymmetry": 0.01, "isotope": "2H", "quadrupole_coupling_size_MHz": 0.084, "highest_NQR_line_MHz": 0.063}, "H3": {"Vzz_1e21_V_per_m2": 1.11, "asymmetry": 0.04, "isotope": "2H", "quadrupole_coupling_size_MHz": 0.077, "highest_NQR_line_MHz": 0.058}}}, "structure": {"cell": {"a": 12.226, "b": 4.929, "c": 7.97, "beta": 105.43}, "sites": [["Cs", "4i", 0.3166, 0, 0.2682], ["Au", "2a", 0, 0, 0], ["Au", "4i", 0.4222, 0, 0.8437], ["H", "4i", 0.0107, 0, 0.46], ["H", "4i", 0.1083, 0, 0.9153], ["H", "4i", 0.3278, 0, 0.6522]], "relaxed_in": "r²SCAN", "starting_structure": "a calculated one from the Alexandria database"}, "ground_state": {"method": "r²SCAN", "program": "dft", "energy_above_hull_meV_per_atom": 48, "magnetic_order": "none"}, "notes_on_the_results": {"notes": ["By Löwdin's projections in the DFT code, Au1's d orbitals hold 9.57 electrons, and dxy + dx²−y² − (dxz + dyz)/2 − dz² is +0.28, with z along the axis of Vzz; Au2's d orbitals hold 9.71 electrons, and dxy + dx²−y² − (dxz + dyz)/2 − dz² is +0.15, with z along the axis of Vzz. These counts move charge from anions to cations, so they compare only between sites with like neighbours, and to about 0.03 electron. A positive imbalance makes Vzz more positive, but uneven p orbitals, which aren't counted, often outweigh it.", "The gradient at Au1 and Au2 is less sure than the known error says. Those of linear gold(I) were 11 to 38% too small, and those of square-planar gold(III) up to 1.9 mm/s off, most of all where the measured one is near zero.", "At Cs, H1, H2 and H3, a coarser mesh of k-points may change the gradient by up to a quarter, or by 0.04 × 10²¹ V/m² where it is small.", "The remaining notes are on the crystal's structure and ground state.", "The crystal's relaxation began in space group C2/c with 22 atoms in the primitive cell, and ended within 0.03 Å of the higher symmetry of space group C2/m."]}, "run_times": {"this_property": ["r²SCAN single point with electric field gradients (11 atoms, 972 k-points): 1.7 min on 4 vCPUs (Intel Xeon).", "r²SCAN single point with electric field gradients on a coarser k-mesh as a check (11 atoms, 432 k-points): 46 s on 4 vCPUs (Intel Xeon).", "r²SCAN single point (11 atoms, 432 k-points): 19 s on 16 vCPUs (Intel Xeon).", "Together these used 15 vCPU-minutes."]}}